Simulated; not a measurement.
{"material": "amorphous B₅₂H₂₃N₁₅Si₁₀ at 2.345 g/cm³", "nominal_atomic_percent": {"B": 52.0, "H": 23.0, "N": 15.0, "Si": 10.0}, "how_its_cells_were_made": "Learned potentials (NEPs) cooled 6 melts of about 120 atoms (starting temperature 3000 to 3300 K) at 6.6 to 7.3 K/ps, at the stated density. Of several coolings of each, the amorphous one of lowest energy was annealed by the learned potential PET-MAD. The amorphous ones were 6 from NEP89. VASP, in r²SCAN+rVV10 without spin, then relaxed each glass's atoms at 0 K. Springs hindered gas molecules from forming while it was hot. The density is an input. So fast a quench leaves far more dangling bonds than a real film has, and the composition may really crystallise or unmix.", "cell": "Number 1 of 6. One cell's values scatter about the glass's.", "atoms_in_the_cell": {"B": 61, "H": 27, "N": 18, "Si": 12}, "structure": {"method": "A learned potential's quench, last relaxed in r²SCAN+rVV10 by our DFT code.", "cubic_cell_side_angstrom": 9.667, "positions_angstrom": {"B": [[0.85, 7.46, 3.06], [6.09, 3.6, 4.86], [7.13, 0.29, 6.25], [5.02, 3.14, 6.18], [8.38, 2.52, 0.46], [6.0, 3.7, 8.81], [1.56, 3.32, 4.83], [7.17, 5.0, 9.18], [3.58, 1.45, 4.11], [7.32, 5.13, 1.35], [2.98, 9.61, 7.84], [7.38, 2.48, 4.94], [0.9, 2.94, 3.34], [4.04, 5.71, 7.07], [8.81, 6.55, 6.95], [8.56, 3.13, 7.06], [5.79, 4.84, 0.52], [3.78, 4.47, 3.14], [7.64, 7.62, 2.98], [9.03, 6.41, 5.25], [8.93, 5.2, 3.86], [4.75, 5.78, 3.67], [0.19, 5.9, 2.61], [9.13, 8.55, 3.29], [3.25, 4.45, 8.09], [6.14, 5.42, 4.59], [0.84, 5.2, 1.09], [6.25, 0.3, 1.02], [5.51, 4.24, 3.41], [8.94, 3.57, 3.41], [2.94, 4.15, 4.48], [6.27, 3.94, 1.98], [2.19, 5.31, 6.89], [1.84, 3.56, 7.7], [2.13, 9.43, 5.51], [3.24, 2.72, 5.4], [7.81, 3.36, 8.56], [4.83, 6.27, 5.49], [4.82, 4.02, 7.62], [8.19, 7.8, 4.62], [1.86, 2.51, 6.34], [0.79, 6.17, 4.27], [5.64, 4.91, 6.27], [1.0, 0.35, 9.66], [4.36, 3.23, 4.35], [8.09, 6.06, 2.49], [5.52, 3.08, 0.67], [6.14, 8.26, 2.77], [9.1, 7.36, 1.98], [6.79, 2.2, 9.41], [6.9, 2.41, 1.52], [3.59, 9.11, 3.79], [7.58, 9.52, 8.66], [1.63, 3.97, 1.92], [0.29, 7.85, 4.69], [1.79, 5.14, 5.13], [7.57, 6.22, 4.17], [3.39, 2.75, 7.3], [4.58, 0.01, 5.87], [5.39, 8.6, 1.21], [8.03, 3.57, 1.95]], "H": [[9.02, 0.76, 1.33], [0.71, 1.69, 3.09], [1.27, 3.2, 8.7], [3.68, 1.82, 2.95], [3.87, 6.29, 4.63], [4.48, 2.52, 0.83], [1.62, 0.38, 3.58], [5.78, 8.04, 0.18], [3.46, 8.01, 4.21], [5.56, 2.14, 6.51], [4.66, 1.29, 8.2], [9.21, 2.12, 7.0], [7.51, 8.4, 5.38], [5.45, 7.82, 3.67], [1.71, 6.25, 7.42], [9.19, 0.07, 3.17], [5.66, 9.18, 7.55], [7.69, 3.08, 6.14], [8.51, 2.68, 4.28], [7.92, 8.57, 9.32], [5.27, 7.36, 5.64], [3.68, 9.26, 2.6], [6.12, 7.23, 7.95], [1.17, 1.17, 7.79], [0.6, 8.87, 0.34], [3.41, 1.74, 9.13], [1.36, 1.45, 6.29]], "N": [[6.65, 0.71, 9.32], [3.56, 8.57, 8.76], [3.25, 9.45, 6.4], [3.65, 1.47, 8.17], [8.15, 9.67, 7.32], [2.21, 0.79, 0.83], [4.66, 0.38, 4.44], [5.78, 9.55, 6.62], [9.55, 7.33, 7.98], [1.76, 6.33, 0.48], [9.5, 1.4, 0.68], [2.41, 0.39, 4.21], [1.29, 0.23, 8.17], [0.88, 8.76, 5.74], [3.03, 4.34, 1.88], [4.67, 5.98, 0.45], [6.6, 1.14, 2.13], [7.26, 1.01, 4.98]], "Si": [[2.39, 7.46, 1.87], [3.12, 5.12, 0.31], [0.48, 4.14, 6.34], [6.29, 0.36, 3.64], [7.0, 5.9, 7.48], [3.45, 9.11, 0.79], [4.5, 7.1, 8.54], [8.89, 4.44, 0.3], [0.16, 7.12, 0.03], [0.08, 8.91, 7.23], [4.64, 6.94, 2.08], [1.29, 2.01, 1.57]]}}, "density": {"method": "It's an input.", "g_per_cm3": 2.34}, "pressure": {"method": "The static pressure at that density, in r²SCAN+rVV10 by our DFT code.", "known_error": "It was within 1.5 GPa of VASP's in 19 films. It depends on the quench, and isn't a prediction of a deposited film's stress.", "gpa": 5.2}, "thermal_conductivity": {"method": "Calculated by the harmonic theory of Allen and Feldman, in r²SCAN+rVV10 without spin, by our plane-wave PAW DFT code. That relaxed the cell's atoms again at its volume, to 0.003 eV/Å, and found its force constants by perturbation theory, at 500 eV and the k-point (¼, ¼, ¼). They were interpolated to 4×4×4 wavevectors, with the long-ranged forces of the Born charges. A mode's diffusivity sums its couplings to the others by the heat flux, and we gave that sum's delta function a Gaussian's standard deviation of 2.1 meV, which is four spacings of the lower half of the modes. The modes have Bose–Einstein statistics, and the structure is frozen at every temperature. Anharmonicity, the long free paths of sound waves, any electrons' heat and a film's interfaces are left out.", "known_error": "It failed its check, and can read far too low. For 17 films of silicon nitride, silicon and carbon at room temperature, it gave a median 0.7 of the measured value, and 0.4 to 1.0 for eight in ten. It told them apart no better than one constant does. Hydrogenated silicon came out at a third of the measured value, and a bulk diamond-like carbon at under a tenth. Three carbon films read 0.8 to 1.5 at room temperature, and 0.4 to 0.9 at 100 K.", "cautions": ["Some of these results are doubtful; see the notes after them."], "at_300_k_w_per_m_k": 1.09, "along_x_y_and_z_at_300_k_w_per_m_k": [1.12, 0.885, 1.27], "by_temperature_w_per_m_k": {"100 K": 0.406, "150 K": 0.644, "200 K": 0.834, "250 K": 0.98, "300 K": 1.09, "400 K": 1.24, "500 K": 1.34, "600 K": 1.39}, "notes_on_the_results": {"cautions": ["In this cell, halving or doubling the Gaussian changes the value at 100 K by 25%."]}}, "dielectric_response": {"method": "Perturbation theory in r²SCAN+rVV10 by our DFT code, on a shifted 2×2×2 mesh, with the ions' part from the harmonic modes at Γ. One soft mode can dominate that part in a cell.", "known_error": "These weren't checked against measurements, and defect levels in a quenched cell's gap can inflate them. In 16 cells the electronic constant was a median 7% above that of a method in VASP, and the static one 11%.", "electronic_dielectric_constant": 9.74, "static_dielectric_constant": 15.2, "mean_born_charges_e": {"B": 0.29, "H": -0.25, "N": -2.45, "Si": 2.76}}, "run_times": ["r²SCAN+rVV10 relaxation, perturbation theory with a field and Allen–Feldman sums in our DFT code (118 atoms): 514 s on 16 vCPUs (AMD EPYC)."]}